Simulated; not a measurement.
{"formula": "RbPuTe2", "space_group": "R-3m", "property": "band gap", "method": {"name": "HSE06, without phonons or spin–orbit coupling", "program": "dft", "known_error": "We have no test on such magnets, and in our tests on four magnetic dioxides of actinides HSE06 missed the measured gap by 0.3 eV on average."}, "notes": ["The least direct gap is taken within one spin.", "Spin–orbit coupling, which is left out, splits a partly filled f shell, and may change this gap markedly.", "Coordinates of k are in the reciprocal axes of the conventional cell.", "The remaining notes are on the crystal's structure and ground state.", "A partly filled 5f shell has several states in r²SCAN, and a calculation can end in one that is up to 0.1 eV per atom above the lowest, with another gap and another ranking of the magnetic orders.", "r²SCAN+rVV10 can choose the wrong magnetic order, or give one to a crystal that really has none."], "caution": "The crystal's structure or ground state is in some doubt; see the notes after the results.", "structure": {"cell": {"a": 4.621, "c": 25.049}, "sites": [["Rb", "3a", 0, 0, 0], ["Pu", "3b", 0, 0, 0.5], ["Te", "6c", 0, 0, 0.2345]], "relaxed_in": "r²SCAN+rVV10", "starting_structure": "a calculated one from the Alexandria database"}, "values": {"band_gap_eV": 1.38, "gap_type": "indirect", "valence_top_at": "Γ", "conduction_bottom_at": "zone-boundary point k = (0, 0.5, 1)", "least_direct_gap_eV": 1.98, "least_direct_gap_at": "zone-boundary point k = (0, 0, 1.5)", "band_gap_with_spin_orbit_eV": null}, "ground_state": {"method": "r²SCAN+rVV10", "program": "dft", "energy_above_hull_meV_per_atom": 0, "band_gap_eV": 0.11, "band_gap_with_spin_orbit_eV": 0.11, "magnetic_order": "ferromagnetic", "kind_of_order_is_decided_in_this_method": false}, "notes_on_the_results": {"notes": ["Both edges belong to the majority spin.", "HSE06 with spin–orbit coupling isn't set up here for magnets. The change that the coupling makes in r²SCAN+rVV10 would leave a gap of 1.38 eV, but what it does to this partly filled shell there needn't hold in HSE06.", "The remaining notes are on the crystal's structure and ground state.", "The ground state's moments on plutonium are the spins alone, without the orbital moments that spin–orbit coupling brings. The real moments on plutonium, and their order, may be quite different, or they may vanish.", "The magnetic order is undecided, since the lowest states are too close to rank with confidence.", "A distortion to a lower symmetry strains the crystal by up to 1.1%, which is averaged out in the structure that is given."]}, "run_times": {"this_property": ["HSE06 single point with band energies, 2 runs (4 atoms, 50 k-points, bands at 6 k-points, spin-polarised): 1.8 to 7.8 min each on 16 vCPUs (AMD EPYC).", "PBEsol+U single point, 2 runs (4 atoms, 24 k-points, spin-polarised): 5 to 19 s each on 4 vCPUs.", "PBEsol+U search for the lowest filling of the orbitals (4 atoms, 24 k-points, spin-polarised, light settings): 36 s on 4 vCPUs (AMD EPYC).", "Together these used 2.6 vCPU-hours."]}}